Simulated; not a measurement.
{"formula": "C17H17NO4Zn", "space_group": "C2", "property": "point defect", "of": {"defect": "N vacancy"}, "method": {"name": "DD-RSH-CAM supercell at one k-point, with the atoms held where r²SCAN+rVV10 left them after a search in PBEsol, and corrected for its size", "program": "VASP 6.6.1, with our DFT code for the band gap and the permittivities, and pydefect 0.10.1 for the correction", "known_error": "Seven anion vacancies' levels were 0.2 eV from measured ones on average."}, "notes": ["Charges from +3 to −1 were calculated, in a supercell of 160 atoms whose images lie 9.7 Å apart. There, at one mean-value k-point, away from Γ, VASP relaxed eight defect structures with PBEsol, and then, with r²SCAN+rVV10, the best at each charge that the defect held. A relaxation stops, often at its first step in the second functional, once it is predicted to gain under 4 meV more in the first or 8 meV in the second, and that gain is counted. One that runs out of steps may have up to 50 meV left. The size correction (after Kumagai and Oba) uses a static permittivity of 3.2 to 3.5 by axis.", "Only the nearest neighbours are listed, so longer bonds may be left out.", "In our tests on nine oxides of Zn, Cd or main-group metals, DD-RSH-CAM's gap was always wider than the measured one, by 0.7 eV on average. So this gap may be too wide, and levels may lie nearer one edge or both than is given.", "The remaining notes are on the crystal's structure and ground state.", "The gap in r²SCAN+rVV10 is typically 20 to 30% too narrow, by our tests."], "caution": "Some of these results are doubtful; see the notes after them.", "structure": {"cell": {"a": 32.761, "b": 6.404, "c": 7.316, "beta": 90.54}, "sites": [["N", "4c", 0.1713, -0.0063, 0.1531], ["H", "4c", -0.0089, 0.7253, 0.2815], ["H", "4c", 0.0201, 0.0431, 0.1388], ["H", "4c", 0.0181, 0.3895, 0.7997], ["H", "4c", 0.0361, 0.064, 0.634], ["H", "4c", 0.038, 0.46, 0.4181], ["H", "4c", 0.072, 0.5922, 0.9595], ["H", "4c", 0.0937, 0.0997, 0.1354], ["H", "4c", 0.1065, 0.9314, 0.6452], ["H", "4c", 0.1123, 0.515, 0.4131], ["H", "4c", 0.1435, 0.4611, 0.9633], ["H", "4c", 0.1456, 0.813, 0.9369], ["H", "4c", 0.1568, 0.1338, 0.1605], ["H", "4c", 0.1623, 0.9002, 0.422], ["H", "4c", 0.17, 0.6964, 0.2669], ["H", "4c", 0.1818, 0.0299, 0.695], ["H", "4c", 0.1941, 0.2114, 0.8677], ["H", "4c", 0.2026, 0.5557, 0.514], ["Zn", "4c", 0.2328, 0.0557, 0.2352], ["C", "4c", 0.0239, 0.7485, 0.279], ["C", "4c", 0.0401, 0.927, 0.1997], ["C", "4c", 0.0494, 0.3346, 0.7994], ["C", "4c", 0.0501, 0.6005, 0.3557], ["C", "4c", 0.0593, 0.1509, 0.7083], ["C", "4c", 0.0821, 0.9585, 0.198], ["C", "4c", 0.0796, 0.4479, 0.8897], ["C", "4c", 0.0921, 0.6313, 0.3529], ["C", "4c", 0.0992, 0.0775, 0.7128], ["C", "4c", 0.1085, 0.8112, 0.2742], ["C", "4c", 0.1196, 0.3744, 0.8926], ["C", "4c", 0.1297, 0.187, 0.8067], ["C", "4c", 0.1541, 0.8453, 0.2847], ["C", "4c", 0.1716, 0.0945, 0.8252], ["C", "4c", 0.1718, 0.9145, 0.9654], ["C", "4c", 0.2106, 0.7873, 0.9394], ["C", "4c", 0.2212, 0.4267, 0.4618], ["O", "4c", 0.207, 0.3258, 0.3283], ["O", "4c", 0.2103, 0.6599, 0.8086], ["O", "4c", 0.2409, 0.8207, 0.0415], ["O", "4c", 0.2451, 0.8898, 0.4597]], "relaxed_in": "r²SCAN+rVV10", "starting_structure": "a measured one from the Crystallography Open Database"}, "values": {"host_band_gap_eV": 6.98, "stable_charges": [1, 0, -1], "transition_levels": [{"charges": "+1/0", "above_valence_band_eV": 1.42, "below_conduction_band_eV": 5.56}, {"charges": "0/-1", "above_valence_band_eV": 4.95, "below_conduction_band_eV": 2.03}]}, "ground_state": {"method": "r²SCAN+rVV10", "program": "our DFT code", "energy_above_hull_meV_per_atom": 150, "magnetic_order": "none"}, "notes_on_the_results": {"notes": ["VASP then ran DD-RSH-CAM on three of the defect's structures and on the perfect cell, with the atoms held. Those are the states that were stable in r²SCAN or might become so, and the hybrid hasn't tested any other charge. The valence-band top is the perfect cell's highest level, moved by r²SCAN's step from its k-point to the true top, and the gap of 7.0 eV is DD-RSH-CAM's by our DFT code. DD-RSH-CAM's share of exact exchange falls from 100% at short range to 38% at long range, which is the inverse of the crystal's electronic permittivity, and is half way between at 0.4 Å.", "As the Fermi level rises through the gap, the defect's charge goes from +1 to 0, then −1. (+1/0) lies 1.42 eV above the valence-band top and 5.56 eV below the conduction-band bottom. (0/−1) lies 4.95 eV above the valence-band top and 2.03 eV below the conduction-band bottom.", "Counting from the valence-band top, the study from r²SCAN+rVV10's energies, in HSE06's gap of 5.1 eV, has (+1/0) at 0.72 eV; (0/−1) at 3.63 eV. That puts (+1/0) 4.43 eV and (0/−1) 1.51 eV below HSE06's conduction-band bottom.", "At a charge of +1, one H atom nearby moves 1.5 Å, into the empty site, and then has 1 C at 1.19 Å, while one other H atom moves 1.5 Å. At a charge of 0, with one unpaired electron and 32% of the atoms' spin on one C, one H atom nearby moves 1.7 Å, and then has 1 C at 1.08 Å, while one other H atom moves 1.3 Å, and one C and one H have formed a bond of 1.09 Å. At a charge of −1, one H atom nearby moves 1.9 Å, and then has 1 C at 1.10 Å, while 3 other H atoms move 1.1 to 1.6 Å, and one C and one H have formed a bond of 1.09 Å.", "At a charge of +1, DD-RSH-CAM leaves a force of 1.1 eV/Å, net of any in the perfect cell, on an atom, so that state might gain up to some tenths of an eV by relaxing.", "The remaining notes are on the crystal's structure and ground state.", "Its volume ends 6% smaller than in the measured structure from which it began. The calculation leaves out thermal and zero-point expansion."]}, "run_times": {"this_property": ["Our DFT code, r²SCAN DFPT permittivity and Born charges with their ground state (80 atoms, 20 k-points, further k-points of its own for the field's response): 73 s on 16 vCPUs (Intel Xeon).", "Our DFT code, RPA@r²SCAN dielectric matrix at one q-point with its ground state (80 atoms, 4 k-points, 3,201 empty bands, 100 eV screening cutoff): 17 min on 16 vCPUs (Intel Xeon).", "Our DFT code, DD-RSH-CAM single point (80 atoms, 9 k-points): 4.9 min on 16 vCPUs (Intel Xeon).", "Our DFT code, DD-RSH-CAM's screened stand-in single point with band energies (80 atoms, 9 k-points, bands at 2 k-points): 7.3 min on 16 vCPUs (Intel Xeon).", "Our DFT code, r²SCAN single point, 2 runs (80 atoms): 13 s (20 k-points) and 25 s (60 k-points) on 16 vCPUs (AMD EPYC).", "Our DFT code, r²SCAN single point with band energies, 3 runs (80 atoms): from 18 s (20 k-points, bands at 10 k-points) to 29 s (20 k-points, bands at 37 k-points) on 16 vCPUs, summing to 71 s.", "Our DFT code, HSE06 single point with band energies (80 atoms, 9 k-points, bands at 2 k-points): 5.7 min on 16 vCPUs (Intel Xeon).", "Our DFT code, r²SCAN DFPT Γ-point phonons, permittivity and Born charges with their ground state (80 atoms, 20 k-points, further k-points of its own for the field's response): 20 min on 16 vCPUs (Intel Xeon).", "pydefect, finite-size charge corrections, 9 runs: 2 to 4 s each on 4 vCPUs (AMD EPYC), summing to 29 s.", "Its runs, timed or not, include those on the perfect crystal, and the semilocal search for the defect's structures."]}}